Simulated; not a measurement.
{"formula": "LaAg3(CN)6·3H2O", "space_group": "P6_3/mcm", "property": "relaxed structure and formation energy", "method": {"name": "r²SCAN+rVV10", "program": "dft", "known_error": "On molecular and organic crystals with hydrogen in our tests, none with a Hubbard U, it put 14 formation energies 0.1 eV per atom below their measured enthalpies, and made volumes 5% too small, on average. Its competing phases and elements may have used any of our builds. Put on one zero, their energies agreed within 0.13 meV per atom in nine of ten, but about one magnetic run in fifty ended in another state."}, "notes": ["The hull is built from a list of measured and predicted phases of these elements, in the same method. Most of those were relaxed by a learned potential and then loosely by DFT, which in a few left the potential's cell as it was.", "In our tests the cohesive energies of 22 transition metals missed by 0.4 eV per atom on average, and a compound carries its elements' errors in proportion.", "The formation energy leaves out zero-point energy, which matters with so much hydrogen.", "Our list of phases has no other structure of this formula, so none was compared.", "r²SCAN+rVV10 puts Cu's and Ag's filled d levels too high, so such a compound's gap is typically 0.6 to 1.1 eV too narrow, and can close."], "caution": "Some of these results are doubtful; see the notes after them.", "structure": {"cell": {"a": 6.389, "c": 19.421}, "sites": [["Ag", "6f", 0.5, 0, 0], ["La", "2a", 0, 0, 0.25], ["C", "12k", 0.3563, 0, 0.0939], ["O", "6g", 0.6112, 0, 0.25], ["N", "12k", 0.279, 0, 0.148], ["H", "12k", 0.4797, 0, 0.7098]], "relaxed_in": "r²SCAN+rVV10", "before_relaxation": {"source": "a measured one from the Crystallography Open Database", "space_group": "P6_3/mcm", "cell": {"a": 6.717, "c": 18.951}, "sites": [["Ag", "6f", 0.5, 0, 0], ["La", "2a", 0, 0, 0.25], ["C", "12k", 0.3515, 0, 0.095], ["O", "6g", 0.6235, 0, 0.25], ["N", "12k", 0.2708, 0, 0.1481], ["H", "12k", 0.4177, 0, 0.7087]]}}, "values": {"formation_energy_eV_per_atom": -0.364, "energy_above_hull_meV_per_atom": 321, "cohesive_energy_eV_per_atom": 4.82, "band_gap_eV": 2.46, "gap_is_direct": true, "least_direct_gap_eV": 2.46, "density_g_per_cm3": 3.25, "volume_Å3_per_atom": 13.73, "magnetic_order": "none", "dimensions_of_bonding": 3, "is_polar": false, "nearest_neighbours_Å": {"O–H": 0.97, "C–N": 1.16, "Ag–C": 2.04, "La–O": 2.48}, "neighbours": {"Ag": "2 C at 2.04 Å (180° apart) and 4 Ag at 3.19 Å", "La": "3 O at 2.48 Å and 6 N at 2.66 Å [LaO₃N₆ tricapped trigonal prism]", "C": "1 N at 1.16 Å and 1 Ag at 2.04 Å (N–C–Ag 178°)", "O": "2 H at 0.97 Å (107° apart) and 1 La at 2.48 Å", "N": "1 C at 1.16 Å and 1 La at 2.66 Å", "H": "1 O at 0.97 Å, facing 1 N at 1.95 Å (O–H···N 165°)"}, "lowest_mixture_of_other_formulas": [{"formula": "C3H6N6", "space_group": "P2_1/c", "share_of_atoms": 0.567, "formation_energy_eV_per_atom": -0.23}, {"formula": "Ag", "share_of_atoms": 0.12}, {"formula": "La2O2(CO3)", "space_group": "C2/c", "share_of_atoms": 0.107, "formation_energy_eV_per_atom": -3.093, "structure_is_from": "the Materials Project"}, {"formula": "C", "share_of_atoms": 0.1}, {"formula": "La(CO3)(OH)", "space_group": "P2_12_12_1", "share_of_atoms": 0.093, "formation_energy_eV_per_atom": -2.398, "structure_is_by_analogy": true}, {"formula": "N2", "space_group": "P4_2/mnm", "share_of_atoms": 0.013, "formation_energy_eV_per_atom": -0.047, "structure_is_from": "the Materials Project"}], "energy_above_that_mixture_meV_per_atom": 321}, "measured": ["Measured at 213 K: a = 6.717 Å and c = 18.951 Å (Colis et al., Dalton Transactions, 2005; COD 7007946). The relaxed volume is 7.3% smaller. In the measured cell, the relaxed fractional coordinates put every atom but H within 0.09 Å of its measured place, and every H within 0.42 Å. A measured place of H is often rough, above all where it was found with X-rays, which hardly see H and put it too near the atom that it is bonded to.", "Measured: volume 14.81 Å³/atom (213 K, diffraction)."], "notes_on_the_results": {"notes": ["DFT reaches this structure both by itself and after a learned potential has taken the relaxation's first steps. No distortion of lower symmetry was looked for, except any that an order of spins or orbitals brings, so the crystal may be unstable against one.", "Its volume ends 7% smaller than in the measured structure from which it began.", "The formation energy is relative to fcc Ag, double hcp La, graphite, O₂ molecules, N₂ molecules and H₂ molecules.", "The relaxed crystal is itself among the listed phases, and the Materials Project or the COD lists a sample in its space group.", "No moments survive from a start with parallel spins.", "The band gap is direct, at Γ."]}, "run_times": {"relaxation_and_ground_state": ["The learned potential PET-MAD, first guess at the structure, which DFT may not use (50 atoms): 18 s on 4 vCPUs (AMD EPYC).", "r²SCAN+rVV10 single point, 3 runs (50 atoms): from 14 s (72 k-points) to 18 s (32 k-points, spin-polarised) on 16 vCPUs (AMD EPYC), summing to 49 s.", "r²SCAN+rVV10 relaxation, 2 runs (50 atoms): 20 s (18 k-points, 8 steps) and 22 s (32 k-points, 7 steps) on 16 vCPUs (AMD EPYC).", "r²SCAN+rVV10 single point with band energies, 2 runs (50 atoms, 32 k-points): 12 s (bands at 3 k-points) and 19 s (bands at 40 k-points) on 16 vCPUs (AMD EPYC).", "Together these used 34 vCPU-minutes."]}}